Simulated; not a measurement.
{"formula": "MoPd8Pt2", "space_group": "P-1", "property": "electric field gradients and quadrupole couplings", "method": {"name": "r²SCAN", "program": "our DFT code", "known_error": "These runs use's own PAW data, which differ from the ground state's."}, "notes": ["The gradients are for atoms at rest. Vzz is the tensor's principal value of largest size. A coupling is the size of eQVzz/h, for the isotope's tabulated quadrupole moment Q (Stone, IAEA, INDC(NDS)-0833, 2021). A site's number counts its element's sites in the structure's order.", "Spin–orbit coupling is left out, which can move the gradients at and beside Pt. In our tests it moved some heavy elements' by next to nothing, and Bi's in Bi₂Se₃ by over half.", "We haven't compared a gradient at Pt with measurement, so the known error doesn't cover it."], "caution": "Some of these results are doubtful; see the notes after them.", "values": {"sites": {"Mo": {"Vzz_1e21_V_per_m2": -3.01, "asymmetry": 0.38, "isotope": "95Mo", "quadrupole_coupling_size_MHz": 1.6, "highest_NQR_line_MHz": 0.468}, "Pd1": {"Vzz_1e21_V_per_m2": 4.9, "asymmetry": 0.18, "isotope": "105Pd", "quadrupole_coupling_size_MHz": 78.2, "highest_NQR_line_MHz": 23.3}, "Pd2": {"Vzz_1e21_V_per_m2": 6.18, "asymmetry": 0.57, "isotope": "105Pd", "quadrupole_coupling_size_MHz": 98.6, "highest_NQR_line_MHz": 28.0}, "Pd3": {"Vzz_1e21_V_per_m2": -0.8, "asymmetry": 0.45, "isotope": "105Pd", "quadrupole_coupling_size_MHz": 12.8, "highest_NQR_line_MHz": 3.71}, "Pd4": {"Vzz_1e21_V_per_m2": 6.18, "asymmetry": 0.46, "isotope": "105Pd", "quadrupole_coupling_size_MHz": 98.6, "highest_NQR_line_MHz": 28.5}, "Pt": {"Vzz_1e21_V_per_m2": 11.6, "asymmetry": 0.09, "Vzz_axis": "along its bonds to Mo and Pd"}}}, "structure": {"cell": {"a": 4.773, "b": 4.801, "c": 7.322, "alpha": 89.51, "beta": 83.7, "gamma": 80.02}, "sites": [["Mo", "1a", 0, 0, 0], ["Pd", "2i", 0.0865, 0.8152, 0.6416], ["Pd", "2i", 0.2675, 0.4524, 0.9106], ["Pd", "2i", 0.3643, 0.2732, 0.5454], ["Pd", "2i", 0.4585, 0.0943, 0.1778], ["Pt", "2i", 0.1793, 0.6496, 0.2668]], "relaxed_in": "r²SCAN", "starting_structure": "a calculated one from the Alexandria database"}, "ground_state": {"method": "r²SCAN", "program": "our DFT code", "energy_above_hull_meV_per_atom": 25, "magnetic_order": "none"}, "notes_on_the_results": {"notes": ["By Löwdin's projections in our DFT code, Pt's d orbitals hold 8.97 electrons, and dxy + dx²−y² − (dxz + dyz)/2 − dz² is +0.11, with z along the axis of Vzz. These counts move charge from anions to cations, so they compare only between sites with like neighbours, and to about 0.03 electron. A positive imbalance makes Vzz more positive, but uneven p orbitals, which aren't counted, often outweigh it.", "The gradient at Pd1, Pd2, Pd3, Pd4 and Pt is what is left of large parts that cancel. In our repeats of gradients over 0.3 × 10²¹ V/m² that passed our other checks, our DFT code's and VASP's sizes differed by over a quarter at 3 of 36 sites of Pd.", "At Mo, Pd1, Pd2, Pd3 and Pd4, a coarser mesh of k-points may change the gradient by up to a quarter, or by 0.04 × 10²¹ V/m² where it is small."]}, "run_times": {"this_property": ["Our DFT code, r²SCAN single point with electric field gradients (11 atoms, 1,144 k-points): 1.9 min on 16 vCPUs (Intel Xeon).", "Our DFT code, r²SCAN single point with electric field gradients on a coarser k-mesh as a check (11 atoms, 540 k-points): 95 s on 4 vCPUs (Intel Xeon).", "Our DFT code, r²SCAN single point (11 atoms, 540 k-points): 28 s on 16 vCPUs (AMD EPYC).", "Together these used 44 vCPU-minutes."]}}